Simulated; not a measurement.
{"formula": "LaB6", "space_group": "Pm-3m", "property": "the elastic constants, and the bulk, shear and Young's moduli", "method": {"name": "small strains, starting from the crystal as relaxed in rVV10", "program": "VASP 6.6.1", "run_in": "rVV10", "as_run": ["VASP strained the relaxed crystal, in rVV10."], "in_general": "The cell is strained slightly along each independent direction, its atoms are relaxed, and the elastic constants are read from the stresses, in the ground state's own method and magnetic order. The moduli are Hill's means for a dense polycrystal at 0 K. They say how a perfect crystal gives at first, and nothing of when it yields or breaks. Our DFT code, VASP or ABINIT gives the forces and stresses, and our own scripts fit the constants to them. Outside our DFT code they also relax the atoms, and they correct VASP's stress for its cutoff."}, "notes": ["VASP strained the relaxed crystal, in rVV10."], "structure": {"cell": {"a": 4.164}, "sites": [["La", "1a", 0, 0, 0], ["B", "6f", 0.2001, 0.5, 0.5]], "relaxed_in": "rVV10", "starting_structure": "a measured one from the Crystallography Open Database"}, "values": {"bulk_modulus_in_GPa": 174, "shear_modulus_in_GPa": 129, "Young's_modulus_in_GPa": 311}, "notes_on_the_results": {"notes": ["Elastic constants in GPa (atoms relaxed under strains of about 2%): C₁₁ = 463, C₁₂ = 29.2, C₄₄ = 90.4.", "A polycrystal, by Hill's mean: bulk modulus 174 GPa, shear modulus 129 GPa, Young's modulus 311 GPa, Poisson's ratio 0.20."]}, "run_times": {"this_calculation": ["The learned potential PET-OMat, finite-difference Hessian to precondition DFT's relaxation, 2 runs (7 atoms): 12 s each on 4 vCPUs (AMD EPYC).", "VASP, rVV10 relaxation in a fixed cell for the elastic constants, 2 runs (7 atoms, 16×16×16 k-mesh): 5.0 min (3 steps) and 5.1 min (4 steps) on 16 vCPUs.", "Together these used 2.7 vCPU-hours."]}}